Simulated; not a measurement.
{"formula": "Ni5Rh5Pt2", "space_group": "C2/m", "property": "electric field gradients and quadrupole couplings", "method": {"name": "r²SCAN", "program": "our DFT code", "known_error": "These runs use our DFT code's usual PAW data, as the ground state did."}, "notes": ["The gradients are for atoms at rest. Vzz is the tensor's principal value of largest size. A coupling is the size of eQVzz/h, for the isotope's tabulated quadrupole moment Q (Stone, IAEA, INDC(NDS)-0833, 2021). A site's number counts its element's sites in the structure's order.", "Spin–orbit coupling is left out, which can move the gradients at and beside Pt. In our tests it moved some heavy elements' by next to nothing, and Bi's in Bi₂Se₃ by over half.", "We haven't compared a gradient at Pt with measurement, so the known error doesn't cover it.", "The gradients are those of the magnetic state, whose order, uneven filling of the orbitals or slight distortion can give a site a gradient or an asymmetry that the structure's symmetry forbids. Where it makes a site's atoms differ, the largest is given. An NQR line leaves out the hyperfine field of that order, which would split it.", "The remaining notes are on the crystal's structure and ground state.", "The magnetic orders were compared without spin–orbit coupling, which is strong on Rh, and can change which is lowest.", "r²SCAN can give a metal moments that are too large, or that the real one lacks, and can choose the wrong order."], "caution": "Some of these results are doubtful; see the notes after them.", "structure": {"cell": {"a": 11.265, "b": 3.7, "c": 8.355, "beta": 116.79}, "sites": [["Ni", "2a", 0, 0, 0], ["Ni", "4i", 0.0812, 0, 0.744], ["Ni", "4i", 0.1634, 0, 0.499], ["Rh", "2d", 0, 0.5, 0.5], ["Rh", "4i", 0.2513, 0, 0.2603], ["Rh", "4i", 0.4138, 0, 0.7419], ["Pt", "4i", 0.3387, 0, 0.0045]], "relaxed_in": "r²SCAN", "starting_structure": "a calculated one from the Alexandria database"}, "values": {"sites": {"Ni1": {"Vzz_1e21_V_per_m2": 0.63, "asymmetry": 0.45, "isotope": "61Ni", "quadrupole_coupling_size_MHz": 2.47, "highest_NQR_line_MHz": 1.28}, "Ni2": {"Vzz_1e21_V_per_m2": -2.44, "asymmetry": 0.6, "isotope": "61Ni", "quadrupole_coupling_size_MHz": 9.57, "highest_NQR_line_MHz": 5.06}, "Ni3": {"Vzz_1e21_V_per_m2": 1.34, "asymmetry": 0.28, "isotope": "61Ni", "quadrupole_coupling_size_MHz": 5.24, "highest_NQR_line_MHz": 2.65}, "Rh1": {"Vzz_1e21_V_per_m2": -0.38, "asymmetry": 0.71}, "Rh2": {"Vzz_1e21_V_per_m2": 0.65, "asymmetry": 0.32}, "Rh3": {"Vzz_1e21_V_per_m2": -1.44, "asymmetry": 0.04}, "Pt": {"Vzz_1e21_V_per_m2": 1.29, "asymmetry": 0.78, "Vzz_axis": "at 73° to its shortest bond (to Ni)"}}}, "ground_state": {"method": "r²SCAN", "program": "our DFT code", "energy_above_hull_meV_per_atom": 48, "magnetic_order": "ferromagnetic"}, "notes_on_the_results": {"notes": ["At Pt, a coarser mesh of k-points changes the gradient by 13%.", "By Löwdin's projections in our DFT code, Pt's d orbitals hold 8.96 electrons, and dxy + dx²−y² − (dxz + dyz)/2 − dz² is +0.01, with z along the axis of Vzz. These counts move charge from anions to cations, so they compare only between sites with like neighbours, and to about 0.03 electron. A positive imbalance makes Vzz more positive, but uneven p orbitals, which aren't counted, often outweigh it.", "The gradient at Pt is what is left of large parts that cancel.", "The gradient at Ni1, Ni2 and Ni3 is less sure than the known error says. In our repeats of gradients over 0.3 × 10²¹ V/m² that passed our other checks, our DFT code's and VASP's sizes differed by over a quarter at 17 of 48 sites of Ni, against 4% of the sites of most other elements.", "At Ni1, Ni2, Ni3, Rh1, Rh2 and Rh3, a coarser mesh of k-points may change the gradient by up to a quarter, or by 0.04 × 10²¹ V/m² where it is small."]}, "run_times": {"this_property": ["Our DFT code, r²SCAN single point with electric field gradients (12 atoms, 1,152 k-points, spin-polarised): 1.7 min on 16 vCPUs (Intel Xeon).", "Our DFT code, r²SCAN single point with electric field gradients on a coarser k-mesh as a check (12 atoms, 675 k-points, spin-polarised): 2.0 min on 16 vCPUs (Intel Xeon).", "Our DFT code, r²SCAN single point (12 atoms, 675 k-points, spin-polarised): 74 s on 16 vCPUs (AMD EPYC).", "Together these used 79 vCPU-minutes."]}}